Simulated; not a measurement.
{"formula": "Fe2Si3", "space_group": "Pbcn", "property": "refractive index and optical absorption", "method": {"name": "r²SCAN by independent particles, moved to HSE06's gap, without excitons, local fields, phonons or spin–orbit coupling", "program": "dft"}, "notes": ["The onsets share the error of HSE06's gap. In our tests on eight compounds of Cr, Fe, Co or Ni without moments, HSE06's gap was always wider than the measured one, by 0.5 to 2.3 eV, about as much as it lay above plain r²SCAN's.", "The remaining notes are on the crystal's structure and ground state.", "r²SCAN puts the magnetic metals Cr, Fe and Co too low in energy beside many of their compounds, so one that has been made can seem unstable, most of all where that element is among its competing phases.", "In an intermetallic compound, boride, carbide or silicide of a transition metal, the gap in r²SCAN can be too wide as well as too narrow."], "caution": "Some of these results are doubtful; see the notes after them.", "values": {"refractive_index_at_long_wavelengths": 4.26, "electronic_permittivity": 18.2, "refractive_index_at_589_nm": 6.03, "refractive_index_at_589_nm_by_polarisation": {"along a": 6.09, "along b": 6.71, "along c": 5.2}, "birefringence_at_long_wavelengths": 0.368, "birefringence_at_589_nm": 1.504, "abbe_number": null, "onset_of_direct_absorption_at_1_per_μm_eV": 1.74, "onset_above_band_gap_eV": 0.45, "onset_of_direct_absorption_at_10_per_μm_eV": 1.95, "direct_absorption_at_589_nm_per_μm": 24, "efficiency_of_an_ideal_solar_cell_0.5_μm_thick_by_direct_absorption_percent": 20.3}, "structure": {"cell": {"a": 10.486, "b": 8.486, "c": 5.245}, "sites": [["Fe", "4c", 0, 0.0388, 0.25], ["Fe", "4c", 0, 0.5765, 0.25], ["Fe", "8d", 0.2458, 0.1883, 0.2332], ["Si", "8d", 0.0748, 0.2083, 0.9448], ["Si", "8d", 0.1295, 0.3929, 0.397], ["Si", "8d", 0.1783, 0.0631, 0.5803]], "relaxed_in": "r²SCAN", "starting_structure": "a guess, made by putting other elements into another crystal's structure, and relaxing or resizing it with learned potentials"}, "ground_state": {"method": "r²SCAN", "program": "dft", "energy_above_hull_meV_per_atom": 80, "magnetic_order": "none"}, "notes_on_the_results": {"notes": ["The shift to HSE06's gap, of 0.65 eV, is probably set by d or f levels. It would then be false for the other transitions, and this spectrum far from the real one.", "Every transition is moved up by 0.65 eV, which makes the least direct gap 1.29 eV, as in HSE06. That is also its band gap.", "The transition across r²SCAN's least direct gap, at Γ, is forbidden or nearly so: its Kane energy 2|p|²/m is under 0.01 eV. The first transition at that point whose mean Kane energy is 1 eV or more lies 0.93 eV higher.", "Direct absorption that is under 1 per μm, but can still matter in a thick piece, begins at the least direct gap of 1.29 eV.", "Some polarisation reaches 1 per μm at 1.72 eV, and at 1.82 eV all of them do, a spread of 0.10 eV. By axis, it is first reached at 1.82 eV along a, 1.72 eV along b and 1.74 eV along c.", "Up to 8 eV, the mean ε₂, smoothed by 0.1 eV, has peaks of 23 at 2.4 eV and 23 at 5.9 eV.", "Light of 589 nm lies above the direct gap, so the index there is the real part of a complex one, which we haven't tested and which can change fast with the wavelength. The mean index doesn't rise from 656 nm to 486, where it is 5.61 and 4.81, so it has no Abbe number.", "Sunlight (AM1.5G) offers 36.2 mA/cm² above the band gap of 1.29 eV, of which a film 500 nm thick on a mirror, with no reflection at its front, absorbs 22.6. With only the radiative loss of a perfect absorber with that gap, a film's efficiency would be 20.3%. That is as uncertain as the absorption near the edge.", "The shift exceeds the gap that it corrects, so the strength of the absorption near the edge is uncertain.", "If this gap lies between the filled and the empty d levels of Fe, HSE06 may overstate it, since in pyrite it sets such levels over 1 eV farther apart than GW does (Zhang and Jiang, 2021, Front. Chem. 9, 747972). The onsets would then be too high, and the index too low."], "on_the_method": {"known_error": "In our test on pyrite, in which so large a shift was set by d levels, this method put the edge of absorption over 1 eV too high."}}, "run_times": {"this_property": ["HSE06 single point with band energies (40 atoms, 32 k-points, bands at 2 k-points): 49 s on 32 vCPUs (Intel Xeon).", "r²SCAN single point with independent-particle optics (40 atoms, 90 k-points, 45-point k-mesh for the optics, 363 bands, k·p interpolation between the k-points): 44 s on 16 vCPUs (AMD EPYC).", "r²SCAN single point with independent-particle optics (40 atoms, 90 k-points, 1 k-point for the optics, 130 empty bands): 39 s on 16 vCPUs (AMD EPYC).", "Together these used 48 vCPU-minutes."]}}